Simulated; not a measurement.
{"formula": "MgZnTi2O6", "space_group": "C2/c", "property": "relaxed structure and formation energy", "method": {"name": "r²SCAN", "program": "dft", "known_error": "On oxides and halides in our tests, it missed measured formation enthalpies by 0.07 eV per atom and volumes by 1% on average. Its competing phases and elements may have used any of our builds. Put on one zero, their energies agreed within 0.13 meV per atom in nine of ten, but about one magnetic run in fifty ended in another state."}, "notes": ["A learned potential took the relaxation's first steps, and DFT finished it. No distortion of lower symmetry was looked for, except any that an order of spins or orbitals brings, so the crystal may be unstable against one.", "The hull is built from a list of measured and predicted phases of these elements, in the same method. Most of those were relaxed by a learned potential and then loosely by DFT, which in a few left the potential's cell as it was.", "In our tests the cohesive energies of 22 transition metals missed by 0.4 eV per atom on average, and a compound carries its elements' errors in proportion.", "A label such as O1 counts that element's sites, in the structure's order.", "The formation energy is relative to hcp Mg, hcp Zn, ω-Ti (lower in r²SCAN than its usual form) and O₂ molecules.", "In a wide-gap oxide of Ti, V, Nb, Ta, Mo or W, the gap in r²SCAN is typically 0 to 15% below the measured edge of absorption, by our tests."], "structure": {"cell": {"a": 9.753, "b": 9.07, "c": 5.322, "beta": 101.61}, "sites": [["Mg", "4e", 0, 0.0887, 0.25], ["Zn", "4e", 0, 0.7399, 0.25], ["Ti", "8f", 0.1934, 0.4064, 0.2951], ["O", "8f", 0.116, 0.2537, 0.1169], ["O", "8f", 0.1165, 0.0888, 0.6273], ["O", "8f", 0.134, 0.4249, 0.6058]], "relaxed_in": "r²SCAN", "before_relaxation": {"source": "a calculated one from the Alexandria database", "space_group": "C2/c", "cell": {"a": 9.902, "b": 9.222, "c": 5.387, "beta": 102.27}, "sites": [["Mg", "4e", 0, 0.0896, 0.25], ["Zn", "4e", 0, 0.7417, 0.25], ["Ti", "8f", 0.1938, 0.4072, 0.2941], ["O", "8f", 0.1153, 0.2547, 0.118], ["O", "8f", 0.1165, 0.0882, 0.6281], ["O", "8f", 0.1357, 0.4264, 0.6024]]}}, "values": {"formation_energy_eV_per_atom": -2.853, "energy_above_hull_meV_per_atom": 102, "cohesive_energy_eV_per_atom": 5.81, "band_gap_eV": 3.78, "gap_is_direct": false, "least_direct_gap_eV": 3.86, "density_g_per_cm3": 4.05, "volume_Å3_per_atom": 11.53, "magnetic_order": "none", "dimensions_of_bonding": 3, "is_polar": false, "nearest_neighbours_Å": {"Ti–O": 1.76, "Zn–O": 2.05, "Mg–O": 2.08}, "neighbours": {"Mg": "6 O (2 at 2.08, 2 at 2.10 and 2 at 2.15 Å) [MgO₆ octahedron, angles 83 to 96°]", "Zn": "6 O (2 at 2.05, 2 at 2.10 and 2 at 2.22 Å) [ZnO₆ octahedron, angles 85 to 96°]", "Ti": "4 O at 1.76 to 1.87 Å [TiO₄ tetrahedron, angles 106 to 117°]", "O1": "1 Ti at 1.76 Å, 1 Zn at 2.05 Å and 1 Mg at 2.08 Å", "O2": "1 Ti at 1.82 Å, 2 Mg at 2.10 and 2.15 Å and 1 Zn at 2.10 Å", "O3": "2 Ti at 1.86 and 1.87 Å (116° apart) and 1 Zn at 2.22 Å"}, "shortest_distances_of_other_pairs_Å": {"Mg–Zn": 3.08, "Mg–Mg": 3.11, "Ti–Ti": 3.16, "Zn–Ti": 3.4, "Mg–Ti": 3.43}, "lowest_mixture_of_other_formulas": [{"formula": "Zn2Ti3O8", "space_group": "P4_332", "share_of_atoms": 0.433, "formation_energy_eV_per_atom": -2.822, "structure_is_from": "the Materials Project"}, {"formula": "MgTiO3", "space_group": "R-3", "share_of_atoms": 0.333, "formation_energy_eV_per_atom": -3.241, "structure_is_from": "the Materials Project"}, {"formula": "MgZnTiO4", "space_group": "P4_322", "share_of_atoms": 0.233, "formation_energy_eV_per_atom": -2.791, "structure_is_from": "our own calculations"}], "energy_above_that_mixture_meV_per_atom": 102}, "notes_on_the_results": {"notes": ["Through its 6 O, Mg shares edges with 2 Mg and 3 Zn, and corners with 6 Ti. Through its 6 O, Zn shares edges with 3 Mg, and corners with 8 Ti. Through its 4 O, Ti shares corners with 3 Mg, 4 Zn and 2 Ti (Ti–O–Ti 116°).", "Another structure of this formula, one from the Materials Project in space group R3, lies 97 meV per atom below the crystal. That structure has a formation energy of −2.950 eV per atom and 10.3 Å³ per atom, and is listed with 10 atoms in its primitive cell. On its own mesh of k-points, that structure's gap is 3.7 eV in r²SCAN.", "No moments survive from a start with parallel spins.", "The band gap is indirect, from a point near k = (0.5, 0, −0.23) to the zone-boundary point k = (1, 0, 0). The least direct gap lies at a point near k = (0.53, 0.01, −0.08). Here k is in the reciprocal axes of the conventional cell."]}, "run_times": {"relaxation_and_ground_state": ["The learned potential PET-MAD, first guess at the structure, which DFT may not use (20 atoms): 16 s on 4 vCPUs (Intel Xeon).", "r²SCAN single point (20 atoms, 48 k-points, spin-polarised): 15 s on 4 vCPUs (AMD EPYC).", "r²SCAN single point (20 atoms, 180 k-points): 17 s on 16 vCPUs (Intel Xeon).", "r²SCAN relaxation (20 atoms, 48 k-points, 5 steps): 9 s on 16 vCPUs (Intel Xeon).", "r²SCAN single point with band energies, 3 runs (20 atoms, 48 k-points): from 4 s (bands at 42 k-points) to 8 s (bands at 79 k-points) on 16 vCPUs, summing to 19 s.", "Together these used 14 vCPU-minutes."]}}